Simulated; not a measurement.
{"formula": "BaAgMgF6", "space_group": "C2/m", "property": "band gap", "method": {"name": "HSE06, without phonons or spin–orbit coupling", "program": "dft", "known_error": "We have no test on such magnets, and in our tests on 44 magnetic insulators of 3d metals HSE06 missed the measured gap by 0.7 eV on average."}, "notes": ["Coordinates of k are in the reciprocal axes of the conventional cell.", "The remaining notes are on the crystal's structure and ground state.", "r²SCAN can choose the wrong magnetic order, or give one to a crystal that really has none."], "structure": {"cell": {"a": 11.56, "b": 7.124, "c": 7.409, "beta": 118.92}, "sites": [["Ag", "4e", 0.25, 0.25, 0], ["Ba", "4i", 0.3465, 0, 0.6105], ["Mg", "2a", 0, 0, 0], ["Mg", "2c", 0, 0, 0.5], ["F", "4i", 0.0653, 0, 0.8026], ["F", "4i", 0.3656, 0, 0.1314], ["F", "8j", 0.1333, 0.202, 0.1413], ["F", "8j", 0.1339, 0.1906, 0.5452]], "relaxed_in": "r²SCAN", "starting_structure": "a calculated one from the Alexandria database"}, "values": {"band_gap_eV": 3.02, "gap_type": "indirect", "valence_top_at": "zone-boundary point k = (0, 0, 0.5)", "conduction_bottom_at": "zone-boundary point k = (0.5, 0.5, 0)", "least_direct_gap_eV": 3.1, "least_direct_gap_at": "zone-boundary point k = (1, 0, 0)", "sizes_of_the_largest_moments_within_atomic_spheres_μB": {"Ag": 0.62}}, "ground_state": {"method": "r²SCAN", "program": "dft", "energy_above_hull_meV_per_atom": 45, "band_gap_eV": 1.25, "magnetic_order": "antiferromagnetic"}, "notes_on_the_results": {"notes": ["The remaining notes are on the crystal's structure and ground state.", "The crystal's relaxation began in space group Imma with 18 atoms in the primitive cell, and didn't keep that symmetry."]}, "run_times": {"this_property": ["HSE06 single point with band energies (18 atoms, 3×3×3 k-mesh, bands at 8 k-points, spin-polarised): 44 s on 16 vCPUs (AMD EPYC)."]}}